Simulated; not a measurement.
{"formula": "SrCaTiO4", "space_group": "I4mm", "property": "effective masses", "method": {"name": "r²SCAN without spin–orbit coupling or phonons, as the bare bands' conductivity masses, averaged over each edge's carriers at 300 K", "program": "The DFT code and BoltzTraP2 26.3.1", "known_error": "In our tests against HSE06 with spin–orbit coupling, r²SCAN's mean masses were 8% off for the electrons of 12 semiconductors and 13% off for the holes of nine, which were mostly too light."}, "notes": ["A carrier's mass is the harmonic mean over directions.", "The distance to the next band is the least at one k-point, among the states within 0.1 eV of the edge.", "Values are capped at 50 mₑ. A heavier mass is only rough, and the interpolation's noise can make it far too light.", "Coordinates of k are in the reciprocal axes of the conventional cell.", "The remaining notes are on the crystal's structure and ground state.", "The gap in r²SCAN is typically 20 to 30% too narrow, by our tests."], "structure": {"cell": {"a": 3.854, "c": 12.252}, "sites": [["Sr", "2a", 0, 0, 0], ["Ca", "2a", 0, 0, 0.2915], ["Ti", "2a", 0, 0, 0.649], ["O", "2a", 0, 0, 0.4819], ["O", "2a", 0, 0, 0.806], ["O", "4b", 0, 0.5, 0.1496]], "relaxed_in": "r²SCAN", "starting_structure": "a calculated one from the Alexandria database"}, "values": {"electron_mass_mₑ": 0.67, "electron_masses_by_direction_mₑ": {"in the ab plane": 0.44, "along c": "over 50"}, "electron_density_of_states_mass_mₑ": 1.9, "effective_density_of_conduction_states_at_300_K_per_cm3": 6.7e+19, "conduction_bottom_at": "Γ", "distance_to_the_next_conduction_band_eV": 0.76, "hole_mass_mₑ": 1.6, "hole_masses_by_direction_mₑ": {"in the ab plane": 2.3, "along c": 0.98}, "hole_density_of_states_mass_mₑ": 3.4, "effective_density_of_valence_states_at_300_K_per_cm3": 1.6e+20, "valence_top_at": "zone-boundary point k = (0.5, 0.5, 0)", "distance_to_the_next_valence_band_eV": 0.19}, "ground_state": {"method": "r²SCAN", "program": "dft", "energy_above_hull_meV_per_atom": 53, "magnetic_order": "none"}, "notes_on_the_results": {"notes": ["Electrons, whose edge lies at Γ: 0.44 mₑ in the ab plane and 870 along c, with a harmonic mean of 0.67. Their density-of-states mass, with all bands and valleys, is 1.93 mₑ. At the edge's own wavevector, the next band lies 0.85 eV higher. Among the states within 0.1 eV of the edge, that vertical distance falls to about 0.76 eV."]}, "run_times": {"this_property": ["r²SCAN single point with band energies, 7 runs (7 atoms, 100 k-points): from 6 s (bands at 1 k-point) to 28 s (bands at 256 k-points) on 4 vCPUs (AMD EPYC), summing to 2.1 min.", "BoltzTraP2, band interpolation and Boltzmann transport (7 atoms, 4 bands, 674 irreducible k-points): 36 s on 4 vCPUs (AMD EPYC).", "Together these used 11 vCPU-minutes."]}}